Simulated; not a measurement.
{"formula": "Hf3SnO8", "space_group": "P2", "property": "spontaneous polarisation and its reversal", "method": {"name": "r²SCAN, by the Berry phase along a path from a relaxed non-polar structure, at 0 K", "program": "The DFT code, with our own scripts for that structure, the path, the branch and the barrier", "known_error": "In our tests on 22 ferroelectric phases, the polarisation at 0 K was typically 28% from the one measured at finite temperature and usually too high, by half or more in all five with barriers under 5 meV per atom. At worst it was 6.6 times the measured one in SrBi₂Ta₂O₉ and 3.5 times in Sn₂P₂S₆, or 1.9 and 2.3 times other published values, which we took up only after seeing those misses. No measurement tests the barrier or the field."}, "notes": ["The polarisation by this route is the change from the reference, a non-polar structure halfway to the reversed crystal, on the one branch that the Berry phase follows over 6 points of a path from there to the crystal, which are interpolated and not relaxed. It is the charge that this route carries, and one that moves other atoms, or turns whole molecules, can give another size or the opposite sign.", "The reference was relaxed with its symmetry held, and is given with its own axes, origin and order of sites.", "Of six far references that were found, DFT was given only the two that a learned potential, PET-OMat, chose after relaxing each itself. No value here is the potential's.", "Where a cation has a lone pair, as Pb, Bi and Sn can, r²SCAN can greatly overstate the polar distortion, as it did in PbTiO₃ and Sn₂P₂S₆.", "Beside a near reference, a far one is taken for the top of the polar well only where a firm path with a low barrier leads to it.", "The values leave out spin–orbit coupling.", "The remaining notes are on the crystal's structure and ground state.", "The gap in r²SCAN is typically 20 to 30% too narrow, by our tests."], "caution": "Some of these results are doubtful; see the notes after them.", "structure": {"cell": {"a": 4.882, "b": 5.728, "c": 5.217, "beta": 90.51}, "sites": [["Hf", "1a", 0, 0, 0], ["Hf", "1b", 0, 0.6424, 0.5], ["Hf", "1c", 0.5, 0.4998, 0], ["Sn", "1d", 0.5, 0.1474, 0.5], ["O", "2e", 0.2208, 0.7115, 0.83], ["O", "2e", 0.231, 0.9239, 0.329], ["O", "2e", 0.2729, 0.4225, 0.3251], ["O", "2e", 0.2752, 0.2105, 0.8249]], "relaxed_in": "r²SCAN", "starting_structure": "a calculated one from the Materials Project"}, "values": {"spontaneous_polarisation_μC_per_cm2": null, "switching_barrier_upper_bound_meV_per_atom": 75.9, "polar_well_depth_upper_bound_meV_per_atom": 32.6, "ideal_switching_field_upper_bound_MV_per_cm": null, "polarisation_by_this_route_μC_per_cm2": 6.3, "its_components_along_the_axes_μC_per_cm2": {"b": 6.3}, "quanta_between_branches_μC_per_cm2": {"b": 62.9}, "shifts_along_the_polarisation_Å": {"Hf1": -0.38, "Hf2": 0.43, "Hf3": -0.39, "Sn": 0.46, "O1": -0.39, "O2": 0.46, "O3": 0.38, "O4": -0.46}, "reference_band_gap_eV": 4.71, "reference_energy_above_the_crystal_meV_per_atom": 32.6, "reference_structure": {"space_group": "P-43m", "cell": {"a": 5.099}, "sites": [["Hf", "3c", 0, 0.5, 0.5], ["Sn", "1a", 0, 0, 0], ["O", "4e", 0.2232, 0.2232, 0.2232], ["O", "4e", 0.7116, 0.7116, 0.7116]]}}, "ground_state": {"method": "r²SCAN", "program": "dft", "energy_above_hull_meV_per_atom": 34, "magnetic_order": "none"}, "notes_on_the_results": {"notes": ["The polarisation is given as this route's and not as the crystal's, since the route carries so little charge for its barrier that a field is unlikely to drive it.", "The shifts of the crystal's sites run from the reference to the crystal, and are measured from the mean of the O atoms. The largest shift in any direction is 0.76 Å, of O.", "The path has a hump, 45% of the way from the crystal to the reference. It may be far smaller or absent on a better path, and another route could be easier. Without the hump, the barrier would be the reference's own height.", "No switching field is given, since that needs a clear barrier, and a polarisation that is sizeable and grows steadily all along the path.", "The path has a gap at every point that was calculated.", "Another reference, in space group C222, lies 206 meV per atom above the crystal. Its unrelaxed path's barrier is 373 meV per atom. By that route the polarisation would be 119 μC/cm² along −b, since other atoms end in other places, and so more or less charge is carried across the crystal.", "Another reference, in space group C222, lies 206 meV per atom above the crystal. Its unrelaxed path's barrier is 420 meV per atom. By that route the polarisation would be 132 μC/cm² along +b, since other atoms end in other places, and so more or less charge is carried across the crystal.", "Another reference, in space group P2/m, lies 433 meV per atom above the crystal. Its unrelaxed path's barrier is 433 meV per atom. By that route the polarisation would be 119 μC/cm² along −b, since other atoms end in other places, and so more or less charge is carried across the crystal.", "Another reference, in space group P2/m, lies 436 meV per atom above the crystal. Its unrelaxed path's barrier is 436 meV per atom. By that route the polarisation would be 132 μC/cm² along +b, since other atoms end in other places, and so more or less charge is carried across the crystal.", "The search went on to far references, which take a large shear, or a shift of over 1.2 Å for some atom or 0.56 Å as a root mean square. Their paths' values are printed only for comparison, since a real crystal may well not switch by so long a route.", "A far one, in space group C222, lies 731 meV per atom above the crystal. Its unrelaxed path's barrier is 731 meV per atom, and it carries 6.3 μC/cm².", "A far one, in space group C222, lies 22.3 meV per atom above the crystal. It gives no polarisation, since a point on the way to it couldn't be calculated."]}, "run_times": {"this_property": ["r²SCAN relaxation, 17 runs (12 atoms): from 6 s (54 k-points, 2 steps) to 33 s (60 k-points, 16 steps) on 4 vCPUs (AMD EPYC), summing to 3.8 min.", "r²SCAN relaxation (12 atoms, 250 k-points, 2 steps): 5 s on 16 vCPUs (AMD EPYC).", "r²SCAN single point, 6 runs (12 atoms): from 10 s (250 k-points) to 24 s (216 k-points) on 4 vCPUs (AMD EPYC), summing to 1.8 min.", "r²SCAN single point with band energies, 15 runs (12 atoms): from 4 s (54 k-points, bands at 5 k-points) to 30 s (72 k-points, bands at 86 k-points) on 4 vCPUs (AMD EPYC), summing to 3.1 min.", "r²SCAN single point with band energies, 3 runs (12 atoms): from 7 s (54 k-points, bands at 133 k-points) to 12 s (160 k-points, bands at 166 k-points) on 16 vCPUs (AMD EPYC), summing to 26 s.", "r²SCAN single point with Berry-phase polarisation, 38 runs (12 atoms): from 20 s (5×5×5 k-mesh) to 1.9 min (294 k-points) on 4 vCPUs, summing to 30 min.", "r²SCAN single point with Berry-phase polarisation, 10 runs (12 atoms, 384 k-points): 33 to 48 s each on 16 vCPUs (AMD EPYC), summing to 6.5 min.", "The learned potential PET-OMat, screening of polarisation-switching paths (12 atoms, 6 paths): 30 s on 4 vCPUs (AMD EPYC).", "r²SCAN single point with Berry-phase polarisation, stopped by an error, 2 runs (12 atoms, 5×5×5 k-mesh): 14 to 15 s each on 16 vCPUs (AMD EPYC).", "Together these used 4.6 vCPU-hours."]}}